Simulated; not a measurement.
{"material": "amorphous Si₀.₈Hf₀.₂O₂ on Si", "family": "amorphous insulators on silicon, germanium and other cubic channels", "design": {"channel": "Si", "host": "Si", "guest": "Hf", "share": 0.2, "nitrogen": 0}, "what": "one periodic stack of amorphous Si₀.₈Hf₀.₂O₂ and Si(001), with two interfaces", "formula": "Hf8O96Si120", "method": "A stack is periodic, with two abrupt interfaces on Si(001), and has no native oxide, interlayer, hydrogen or fixed charge. The insulator has just enough extra anions to take the electrons of the faces' cut bonds. The insulator was melted and quenched between the faces by the learned potential PET-MAD, with every mass set to 25 u, under restraints that keep the channel whole, its back bonds free of anions, the anions apart and the film unpolarised. Then r²SCAN relaxed it for up to about eight steps at one k-point, with the channel's inner planes held, and lined up the two sides by the potentials at their atoms. The insulator's edges are medians over 6 cells of the glass alone, which PET-MAD quenched and r²SCAN relaxed. They are from PBE0 with 1/ε∞ of exact exchange, in one snapshot of PET-MAD's zero-point and 300 K vibrations. The channel's edges are HSE06's at r²SCAN's lattice, with the valence edge raised as spin–orbit coupling raises r²SCAN's. The code is our DFT code, but for the channel's lattice and spin–orbit shift and the glass's ε∞, which are VASP's.", "check_against_measurements": {"summary": "This method failed its check, against internal photoemission from one group on 12 channels and photoemission from seven groups on silicon. Between channels, a change in the insulator's conduction edge over the channel's valence edge was 0.68 eV off (root mean square), where 0.5 was allowed and predicting no change gives 0.70. A change of insulator was 0.69 eV off for electrons, against 0.64, and 0.87 for holes, against 0.92. Without silica, both were about twice as far off as predicting no change. Against internal photoemission, the conduction edges of insulators other than silica lay 0.5 eV too low on silicon, on average, and 0.5 eV too high on germanium. Barriers for holes were 0.7 eV too high on average, and Al₂O₃'s and HfO₂'s on silicon 0.9 to 2.3 eV too high. Nine of the alloy channels weren't compared, SiGe among them. The channel's gap, which the barrier for electrons subtracts, is unchecked, as are the density, the permittivity and the bonds.", "properties": {}}, "caveats": ["The potential feels no long-range field, and it sets where the ions near the interface end up, and so the interface's dipole. Melting eight pairs again in r²SCAN moved their mean barriers by up to 0.7 eV, and the standard errors leave that out.", "A stack has a gap if r²SCAN gives it over 0.3 eV at its one k-point. The others are averaged in, and the mean is unsound if they are the majority.", "By our own rule, a cell is partly crystallised if its cations' strongest Bragg peak is over half a perfect crystal's. Glassy ones have 0.15 to 0.4 of it, and some lie between.", "The hybrid's gaps of these glasses can miss those of real films by about 2 eV either way. Silica's is 9.9 eV against a measured 8.9 (Afanas'ev and Stesmans, 2000)."], "against_photoemission": "This very pair wasn't compared. In the check's Si₀.₆Hf₀.₄O₂ on Si, the insulator's conduction edge over the channel's valence edge is 0.28 eV above one group's measured value, and the barrier for holes is 1.22 eV above one group's measured value. In the check's SiO₂ on Si, the insulator's conduction edge over the channel's valence edge is 0.11 eV below the median of 3 series of measurements (whose values span 0.2 eV), and the barrier for holes is 1.13 eV above the median of 5 series of measurements (whose values span 0.5 eV). This design may miss by another amount.", "this_stack": {"electron_barrier_ev": 3.123, "hole_barrier_ev": 4.717, "r2scan_gap_at_one_k_point_ev": 0.451}, "mean_of_all_stacks": {"electron_barrier_ev": 2.682, "hole_barrier_ev": 5.157, "percent_with_a_gap": 100.0}, "partly_crystallised": false, "strongest_bragg_peak_of_the_cations": 0.225, "mean_atom_of_the_channel_faces": {"bonds_to_insulator_anions": 2.0, "bonds_to_insulator_cations": 0.0, "bonds_along_the_face": 0.0, "share_with_under_four_bonds": 0.062}, "largest_force_left_ev_angstrom": 0.08, "quench_ps": 13.8, "structure_from_learned_potential": {"lattice_angstrom": [[10.88, 0.0, 0.0], [0.0, 10.88, 0.0], [0.0, 0.0, 32.368]], "sites_fractional": [["Si", 0.9814, 0.9736, 0.4187], ["Si", 0.2747, 0.2762, 0.4236], ["Si", 0.045, 0.5509, 0.4211], ["Si", 0.2524, 0.7493, 0.4114], ["Si", 0.4568, 0.9527, 0.4255], ["Si", 0.7644, 0.2328, 0.4247], ["Si", 0.4774, 0.4834, 0.418], ["Si", 0.7668, 0.779, 0.4171], ["Si", 0.1301, 0.3836, 0.3817], ["Si", 0.3731, 0.1194, 0.3839], ["Si", 0.123, 0.8766, 0.3747], ["Si", 0.3781, 0.6202, 0.3733], ["Si", 0.632, 0.3681, 0.3837], ["Si", 0.8832, 0.1241, 0.3776], ["Si", 0.6164, 0.8798, 0.3789], ["Si", 0.8811, 0.6312, 0.3796], ["Si", 0.0056, 0.2554, 0.3378], ["Si", 0.2513, 0.0055, 0.3366], ["Si", 0.999, 0.7504, 0.3344], ["Si", 0.2483, 0.4975, 0.3346], ["Si", 0.5023, 0.2459, 0.3396], ["Si", 0.7479, 0.0031, 0.3368], ["Si", 0.5035, 0.7508, 0.335], ["Si", 0.752, 0.4984, 0.3392], ["Si", 0.125, 0.125, 0.2941], ["Si", 0.375, 0.375, 0.2941], ["Si", 0.125, 0.625, 0.2941], ["Si", 0.375, 0.875, 0.2941], ["Si", 0.625, 0.125, 0.2941], ["Si", 0.875, 0.375, 0.2941], ["Si", 0.625, 0.625, 0.2941], ["Si", 0.875, 0.875, 0.2941], ["Si", 0.0, 0.0, 0.2521], ["Si", 0.25, 0.25, 0.2521], ["Si", 0.0, 0.5, 0.2521], ["Si", 0.25, 0.75, 0.2521], ["Si", 0.5, 0.0, 0.2521], ["Si", 0.75, 0.25, 0.2521], ["Si", 0.5, 0.5, 0.2521], ["Si", 0.75, 0.75, 0.2521], ["Si", 0.125, 0.375, 0.2101], ["Si", 0.375, 0.125, 0.2101], ["Si", 0.125, 0.875, 0.2101], ["Si", 0.375, 0.625, 0.2101], ["Si", 0.625, 0.375, 0.2101], ["Si", 0.875, 0.125, 0.2101], ["Si", 0.625, 0.875, 0.2101], ["Si", 0.875, 0.625, 0.2101], ["Si", 0.0, 0.25, 0.1681], ["Si", 0.25, 0.0, 0.1681], ["Si", 0.0, 0.75, 0.1681], ["Si", 0.25, 0.5, 0.1681], ["Si", 0.5, 0.25, 0.1681], ["Si", 0.75, 0.0, 0.1681], ["Si", 0.5, 0.75, 0.1681], ["Si", 0.75, 0.5, 0.1681], ["Si", 0.125, 0.125, 0.126], ["Si", 0.375, 0.375, 0.126], ["Si", 0.125, 0.625, 0.126], ["Si", 0.375, 0.875, 0.126], ["Si", 0.625, 0.125, 0.126], ["Si", 0.875, 0.375, 0.126], ["Si", 0.625, 0.625, 0.126], ["Si", 0.875, 0.875, 0.126], ["Si", 0.0011, 0.9958, 0.0845], ["Si", 0.2571, 0.2435, 0.0833], ["Si", 0.0004, 0.4977, 0.0835], ["Si", 0.2472, 0.75, 0.0834], ["Si", 0.4991, 0.0034, 0.0814], ["Si", 0.7522, 0.2457, 0.0843], ["Si", 0.4979, 0.5057, 0.0856], ["Si", 0.7459, 0.7481, 0.0837], ["Si", 0.1261, 0.3666, 0.0441], ["Si", 0.3739, 0.1215, 0.0347], ["Si", 0.1217, 0.8724, 0.0402], ["Si", 0.3765, 0.6281, 0.0422], ["Si", 0.6148, 0.3693, 0.0464], ["Si", 0.8732, 0.1151, 0.0427], ["Si", 0.6185, 0.868, 0.0407], ["Si", 0.8723, 0.6234, 0.0411], ["Si", 0.0283, 0.2129, 0.005], ["Si", 0.2374, 0.9931, 0.9926], ["Si", 0.9726, 0.7681, 0.9994], ["Si", 0.2682, 0.4791, 0.0056], ["Si", 0.4799, 0.2834, 0.997], ["Si", 0.7646, 0.9706, 0.0012], ["Si", 0.4622, 0.7807, 0.9974], ["Si", 0.7398, 0.49, 0.0076], ["O", 0.0918, 0.6127, 0.5548], ["O", 0.5199, 0.254, 0.8193], ["Si", 0.6496, 0.1845, 0.821], ["Si", 0.5654, 0.1167, 0.6426], ["O", 0.445, 0.3465, 0.7478], ["O", 0.779, 0.9262, 0.5911], ["O", 0.849, 0.7546, 0.5407], ["O", 0.8477, 0.3036, 0.4598], ["Si", 0.1982, 0.3511, 0.5909], ["O", 0.7275, 0.4668, 0.9585], ["O", 0.6388, 0.8454, 0.8105], ["O", 0.6483, 0.096, 0.8614], ["O", 0.0189, 0.4854, 0.6883], ["O", 0.5493, 0.1444, 0.5938], ["O", 0.6062, 0.1769, 0.518], ["O", 0.6587, 0.2062, 0.6677], ["O", 0.6305, 0.84, 0.8921], ["O", 0.6133, 0.9755, 0.6468], ["O", 0.2605, 0.528, 0.6913], ["O", 0.9004, 0.5455, 0.6191], ["Si", 0.411, 0.329, 0.7959], ["O", 0.8988, 0.0012, 0.7941], ["Si", 0.2362, 0.2082, 0.5177], ["O", 0.2085, 0.028, 0.6494], ["Si", 0.6636, 0.36, 0.928], ["O", 0.7514, 0.355, 0.7299], ["O", 0.0372, 0.2365, 0.7875], ["O", 0.7378, 0.5096, 0.4697], ["O", 0.2191, 0.7342, 0.9168], ["O", 0.5092, 0.5834, 0.5977], ["O", 0.8628, 0.3307, 0.6557], ["O", 0.701, 0.0208, 0.9591], ["Si", 0.2265, 0.8813, 0.6543], ["Si", 0.491, 0.7792, 0.9021], ["O", 0.8326, 0.8783, 0.8639], ["O", 0.9011, 0.4926, 0.8528], ["O", 0.5341, 0.7114, 0.7019], ["O", 0.7114, 0.7534, 0.6466], ["O", 0.4985, 0.9282, 0.7334], ["O", 0.143, 0.8552, 0.5141], ["O", 0.8687, 0.8692, 0.9855], ["O", 0.8561, 0.5389, 0.7748], ["O", 0.5074, 0.3628, 0.5649], ["O", 0.5104, 0.9929, 0.4709], ["Si", 0.2843, 0.1536, 0.6516], ["Si", 0.6346, 0.0592, 0.4888], ["O", 0.0445, 0.0193, 0.4615], ["O", 0.1622, 0.4122, 0.7502], ["Hf", 0.0154, 0.8843, 0.8222], ["O", 0.8533, 0.1538, 0.7144], ["O", 0.2443, 0.2493, 0.687], ["Hf", 0.8744, 0.1704, 0.7756], ["O", 0.429, 0.1281, 0.6621], ["O", 0.4047, 0.4577, 0.821], ["Si", 0.0325, 0.4403, 0.8676], ["Si", 0.7353, 0.4945, 0.7483], ["O", 0.0076, 0.3072, 0.8873], ["Si", 0.2359, 0.8786, 0.9038], ["O", 0.7286, 0.5794, 0.707], ["O", 0.2259, 0.2305, 0.4683], ["Si", 0.6676, 0.8671, 0.6176], ["O", 0.1256, 0.4263, 0.8297], ["Si", 0.8697, 0.5987, 0.8201], ["O", 0.3504, 0.8457, 0.4351], ["O", 0.1077, 0.6479, 0.7414], ["O", 0.4716, 0.3953, 0.6472], ["O", 0.2646, 0.2264, 0.6082], ["Si", 0.4297, 0.8147, 0.7104], ["Si", 0.5172, 0.6898, 0.563], ["O", 0.3766, 0.1842, 0.532], ["Si", 0.1484, 0.331, 0.7919], ["O", 0.1237, 0.8669, 0.7745], ["O", 0.7374, 0.6528, 0.8421], ["Hf", 0.9176, 0.5961, 0.5617], ["O", 0.3847, 0.8794, 0.8931], ["O", 0.0735, 0.3799, 0.6157], ["Si", 0.7116, 0.8, 0.8504], ["Si", 0.6378, 0.6146, 0.4798], ["O", 0.2994, 0.4613, 0.5948], ["Hf", 0.3639, 0.3815, 0.6958], ["O", 0.9631, 0.2723, 0.9643], ["O", 0.085, 0.5374, 0.9002], ["O", 0.6991, 0.1164, 0.4479], ["O", 0.5638, 0.2808, 0.9547], ["O", 0.4906, 0.6674, 0.8699], ["O", 0.7755, 0.263, 0.8192], ["Si", 0.1725, 0.7815, 0.7378], ["O", 0.6705, 0.1074, 0.7774], ["O", 0.513, 0.5666, 0.4583], ["Si", 0.8616, 0.4361, 0.482], ["O", 0.8726, 0.4458, 0.5312], ["O", 0.9441, 0.9796, 0.535], ["Si", 0.1335, 0.5213, 0.7174], ["O", 0.3714, 0.3836, 0.9871], ["O", 0.7733, 0.2665, 0.9159], ["O", 0.1405, 0.8359, 0.6921], ["O", 0.3596, 0.8858, 0.9937], ["O", 0.5685, 0.8137, 0.5845], ["O", 0.1947, 0.8163, 0.6109], ["Si", 0.6827, 0.7152, 0.6942], ["Hf", 0.6581, 0.9335, 0.759], ["Si", 0.8208, 0.9011, 0.5436], ["O", 0.613, 0.6402, 0.5279], ["O", 0.716, 0.9567, 0.5124], ["O", 0.0146, 0.6984, 0.9572], ["O", 0.9181, 0.0899, 0.9069], ["O", 0.8731, 0.8762, 0.4323], ["O", 0.3801, 0.3795, 0.4342], ["Hf", 0.2101, 0.7457, 0.5561], ["O", 0.6275, 0.5083, 0.7821], ["Hf", 0.7543, 0.0151, 0.9009], ["O", 0.9842, 0.5036, 0.4642], ["Si", 0.1301, 0.6308, 0.9348], ["O", 0.3217, 0.7656, 0.7405], ["Si", 0.9641, 0.4355, 0.645], ["Si", 0.781, 0.2614, 0.6903], ["Si", 0.5075, 0.2182, 0.5529], ["O", 0.1303, 0.1127, 0.9931], ["O", 0.9615, 0.7121, 0.8201], ["O", 0.5006, 0.7369, 0.9504], ["O", 0.7465, 0.8184, 0.7234], ["Si", 0.071, 0.9835, 0.5094], ["O", 0.1424, 0.9086, 0.8664], ["O", 0.1769, 0.3245, 0.5421], ["O", 0.3689, 0.8531, 0.6666], ["Si", 0.4488, 0.4489, 0.6014], ["O", 0.1568, 0.0886, 0.529], ["O", 0.6097, 0.4248, 0.888], ["O", 0.6911, 0.7371, 0.4583], ["Hf", 0.5593, 0.525, 0.84], ["O", 0.1535, 0.6521, 0.4347], ["O", 0.2785, 0.2613, 0.7997], ["O", 0.2029, 0.5498, 0.968], ["O", 0.3837, 0.714, 0.5435], ["Si", 0.9202, 0.2338, 0.9183], ["O", 0.212, 0.9692, 0.9424]]}, "structure_after_r2scan": {"lattice_angstrom": [[10.88, 0.0, 0.0], [0.0, 10.88, 0.0], [0.0, 0.0, 32.368]], "sites_fractional": [["Si", 0.9789, 0.9737, 0.4179], ["Si", 0.2736, 0.2776, 0.4232], ["Si", 0.0435, 0.5522, 0.4205], ["Si", 0.2518, 0.7485, 0.4104], ["Si", 0.4547, 0.9535, 0.4241], ["Si", 0.7629, 0.2349, 0.4247], ["Si", 0.4765, 0.4834, 0.4169], ["Si", 0.7656, 0.7795, 0.4161], ["Si", 0.1286, 0.3841, 0.382], ["Si", 0.3702, 0.1198, 0.3837], ["Si", 0.1216, 0.877, 0.3747], ["Si", 0.3777, 0.62, 0.3726], ["Si", 0.6315, 0.3685, 0.3835], ["Si", 0.8818, 0.1257, 0.3779], ["Si", 0.6154, 0.8805, 0.3784], ["Si", 0.88, 0.6314, 0.3792], ["Si", 0.0051, 0.2554, 0.3375], ["Si", 0.2503, 0.0047, 0.3362], ["Si", 0.9986, 0.7503, 0.3342], ["Si", 0.2475, 0.4969, 0.3343], ["Si", 0.5014, 0.2457, 0.3394], ["Si", 0.7478, 0.0035, 0.3366], ["Si", 0.5033, 0.7508, 0.3346], ["Si", 0.7518, 0.4979, 0.3388], ["Si", 0.125, 0.125, 0.2941], ["Si", 0.375, 0.375, 0.2941], ["Si", 0.125, 0.625, 0.2941], ["Si", 0.375, 0.875, 0.2941], ["Si", 0.625, 0.125, 0.2941], ["Si", 0.875, 0.375, 0.2941], ["Si", 0.625, 0.625, 0.2941], ["Si", 0.875, 0.875, 0.2941], ["Si", 0.0, 0.0, 0.2521], ["Si", 0.25, 0.25, 0.2521], ["Si", 0.0, 0.5, 0.2521], ["Si", 0.25, 0.75, 0.2521], ["Si", 0.5, 0.0, 0.2521], ["Si", 0.75, 0.25, 0.2521], ["Si", 0.5, 0.5, 0.2521], ["Si", 0.75, 0.75, 0.2521], ["Si", 0.125, 0.375, 0.2101], ["Si", 0.375, 0.125, 0.2101], ["Si", 0.125, 0.875, 0.2101], ["Si", 0.375, 0.625, 0.2101], ["Si", 0.625, 0.375, 0.2101], ["Si", 0.875, 0.125, 0.2101], ["Si", 0.625, 0.875, 0.2101], ["Si", 0.875, 0.625, 0.2101], ["Si", 0.0, 0.25, 0.1681], ["Si", 0.25, 0.0, 0.1681], ["Si", 0.0, 0.75, 0.1681], ["Si", 0.25, 0.5, 0.1681], ["Si", 0.5, 0.25, 0.1681], ["Si", 0.75, 0.0, 0.1681], ["Si", 0.5, 0.75, 0.1681], ["Si", 0.75, 0.5, 0.1681], ["Si", 0.125, 0.125, 0.126], ["Si", 0.375, 0.375, 0.126], ["Si", 0.125, 0.625, 0.126], ["Si", 0.375, 0.875, 0.126], ["Si", 0.625, 0.125, 0.126], ["Si", 0.875, 0.375, 0.126], ["Si", 0.625, 0.625, 0.126], ["Si", 0.875, 0.875, 0.126], ["Si", 0.0008, 0.9971, 0.0844], ["Si", 0.257, 0.2451, 0.0831], ["Si", 0.0014, 0.497, 0.0839], ["Si", 0.248, 0.7498, 0.0833], ["Si", 0.5, 0.0035, 0.0816], ["Si", 0.7542, 0.2449, 0.0844], ["Si", 0.4971, 0.5067, 0.0855], ["Si", 0.7452, 0.7488, 0.0839], ["Si", 0.1279, 0.3706, 0.0435], ["Si", 0.3762, 0.1227, 0.035], ["Si", 0.1243, 0.8751, 0.0407], ["Si", 0.3765, 0.6282, 0.0411], ["Si", 0.6161, 0.3695, 0.047], ["Si", 0.8759, 0.1189, 0.0416], ["Si", 0.6217, 0.8714, 0.0405], ["Si", 0.8748, 0.6251, 0.0418], ["Si", 0.0331, 0.2166, 0.0044], ["Si", 0.2407, 0.9956, 0.9937], ["Si", 0.9767, 0.7699, 0.001], ["Si", 0.2711, 0.4786, 0.004], ["Si", 0.4832, 0.2831, 0.9982], ["Si", 0.77, 0.9722, 0.0011], ["Si", 0.4654, 0.7828, 0.9984], ["Si", 0.7434, 0.4889, 0.0086], ["O", 0.0837, 0.6232, 0.5579], ["O", 0.512, 0.2448, 0.8135], ["Si", 0.6468, 0.1876, 0.8188], ["Si", 0.5578, 0.12, 0.643], ["O", 0.4401, 0.3751, 0.7478], ["O", 0.7704, 0.9275, 0.5915], ["O", 0.8391, 0.7557, 0.5412], ["O", 0.8461, 0.3077, 0.4595], ["Si", 0.1919, 0.3599, 0.5907], ["O", 0.7348, 0.4595, 0.9597], ["O", 0.6357, 0.8549, 0.8109], ["O", 0.6485, 0.1036, 0.86], ["O", 0.0058, 0.4838, 0.689], ["O", 0.5439, 0.144, 0.5939], ["O", 0.5958, 0.1796, 0.5178], ["O", 0.6509, 0.2097, 0.6681], ["O", 0.6332, 0.8494, 0.8925], ["O", 0.6052, 0.9785, 0.6478], ["O", 0.2409, 0.5532, 0.6853], ["O", 0.8902, 0.5495, 0.6196], ["Si", 0.4099, 0.3386, 0.7951], ["O", 0.9214, 0.0337, 0.8007], ["Si", 0.2288, 0.2127, 0.5179], ["O", 0.1947, 0.0488, 0.6528], ["Si", 0.6679, 0.3549, 0.9293], ["O", 0.7496, 0.3615, 0.7293], ["O", 0.0306, 0.2726, 0.7797], ["O", 0.7347, 0.5121, 0.4729], ["O", 0.2242, 0.7371, 0.9181], ["O", 0.506, 0.5861, 0.597], ["O", 0.8548, 0.3313, 0.6542], ["O", 0.7103, 0.0243, 0.9584], ["Si", 0.2084, 0.9012, 0.6545], ["Si", 0.4965, 0.785, 0.9037], ["O", 0.8336, 0.8901, 0.8628], ["O", 0.8997, 0.5013, 0.8485], ["O", 0.5134, 0.7196, 0.7004], ["O", 0.6977, 0.7554, 0.6469], ["O", 0.4734, 0.9334, 0.735], ["O", 0.1394, 0.8623, 0.5139], ["O", 0.8736, 0.8702, 0.9857], ["O", 0.8497, 0.5572, 0.7718], ["O", 0.4975, 0.3626, 0.5667], ["O", 0.5059, 0.9956, 0.4697], ["Si", 0.2792, 0.1693, 0.6534], ["Si", 0.6278, 0.0623, 0.4887], ["O", 0.0394, 0.0222, 0.4609], ["O", 0.176, 0.4416, 0.748], ["Hf", 0.0168, 0.8972, 0.8254], ["O", 0.8484, 0.1577, 0.7138], ["O", 0.2449, 0.2683, 0.6884], ["Hf", 0.8748, 0.1856, 0.7745], ["O", 0.4215, 0.1321, 0.6619], ["O", 0.4108, 0.4562, 0.8257], ["Si", 0.0307, 0.4534, 0.8652], ["Si", 0.7283, 0.5001, 0.7485], ["O", 0.0054, 0.3198, 0.8847], ["Si", 0.2413, 0.8815, 0.9053], ["O", 0.7044, 0.5828, 0.7074], ["O", 0.2242, 0.2345, 0.4684], ["Si", 0.6577, 0.8705, 0.6178], ["O", 0.1266, 0.4436, 0.8277], ["Si", 0.8673, 0.6124, 0.8179], ["O", 0.3501, 0.845, 0.4339], ["O", 0.0816, 0.6635, 0.7378], ["O", 0.4589, 0.4073, 0.6488], ["O", 0.2596, 0.2382, 0.6094], ["Si", 0.4082, 0.8218, 0.7097], ["Si", 0.508, 0.6948, 0.5628], ["O", 0.3667, 0.1828, 0.5338], ["Si", 0.1487, 0.3545, 0.7883], ["O", 0.113, 0.8787, 0.7746], ["O", 0.7374, 0.6642, 0.8417], ["Hf", 0.9101, 0.5987, 0.5622], ["O", 0.3895, 0.884, 0.8945], ["O", 0.0662, 0.3875, 0.6153], ["Si", 0.7113, 0.8113, 0.8506], ["Si", 0.6335, 0.618, 0.4795], ["O", 0.2921, 0.471, 0.5943], ["Hf", 0.3497, 0.4109, 0.6974], ["O", 0.9733, 0.2765, 0.9624], ["O", 0.078, 0.5527, 0.8978], ["O", 0.6972, 0.1204, 0.4489], ["O", 0.5664, 0.2767, 0.9552], ["O", 0.4959, 0.6717, 0.8719], ["O", 0.7668, 0.2744, 0.8166], ["Si", 0.1521, 0.7946, 0.7367], ["O", 0.6761, 0.1053, 0.7766], ["O", 0.5112, 0.5679, 0.457], ["Si", 0.8608, 0.4391, 0.4825], ["O", 0.8769, 0.4459, 0.5318], ["O", 0.9359, 0.979, 0.5344], ["Si", 0.1204, 0.5401, 0.7142], ["O", 0.3749, 0.3819, 0.9867], ["O", 0.7772, 0.2593, 0.9163], ["O", 0.121, 0.8541, 0.6916], ["O", 0.3618, 0.8857, 0.9933], ["O", 0.5579, 0.819, 0.5848], ["O", 0.1775, 0.841, 0.6102], ["Si", 0.663, 0.7192, 0.6941], ["Hf", 0.6354, 0.9375, 0.7582], ["Si", 0.8119, 0.9028, 0.5437], ["O", 0.6011, 0.65, 0.5266], ["O", 0.7071, 0.9593, 0.513], ["O", 0.0222, 0.6991, 0.9594], ["O", 0.9295, 0.0952, 0.9042], ["O", 0.8715, 0.876, 0.432], ["O", 0.3801, 0.3796, 0.4338], ["Hf", 0.2004, 0.7574, 0.5577], ["O", 0.6277, 0.5083, 0.7849], ["Hf", 0.7595, 0.0307, 0.9003], ["O", 0.9811, 0.5087, 0.464], ["Si", 0.1334, 0.6329, 0.9347], ["O", 0.2999, 0.7679, 0.7384], ["Si", 0.9545, 0.438, 0.6446], ["Si", 0.7747, 0.2645, 0.6899], ["Si", 0.4987, 0.2185, 0.5535], ["O", 0.1357, 0.1174, 0.9928], ["O", 0.9589, 0.7256, 0.8189], ["O", 0.5083, 0.7404, 0.9515], ["O", 0.7252, 0.8226, 0.7238], ["Si", 0.063, 0.9886, 0.5091], ["O", 0.1497, 0.9117, 0.8673], ["O", 0.1725, 0.3312, 0.542], ["O", 0.3499, 0.8664, 0.6663], ["Si", 0.4405, 0.4543, 0.6019], ["O", 0.1427, 0.0977, 0.529], ["O", 0.6166, 0.4223, 0.8892], ["O", 0.6898, 0.7379, 0.4574], ["Hf", 0.5645, 0.5286, 0.8431], ["O", 0.153, 0.6521, 0.4341], ["O", 0.2735, 0.2765, 0.796], ["O", 0.2072, 0.5394, 0.9639], ["O", 0.3718, 0.7188, 0.5456], ["Si", 0.9287, 0.2384, 0.9168], ["O", 0.2152, 0.973, 0.9433]]}, "definitions": "The barrier for holes is the channel's valence edge less the insulator's, and that for electrons is the insulator's conduction edge less the channel's. By our own rule, the glass's valence edge passes over one filled level for every 20 anions, which in oxides usually puts it 0.2 to 0.7 eV under the highest, and with nitrogen can put it further. Its conduction edge passes over up to as many empty levels that are spread over fewer than ten atoms.", "run_times": ["r²SCAN and HSE06 on the channel's crystal in our DFT code (8 atoms): 26 s on 16 vCPUs (Intel Xeon).", "melt, quench and vibrations of the glass with PET-MAD, 6 runs (105 atoms): 878 to 936 s each on 4 vCPUs (Intel Xeon).", "r²SCAN relaxation of the glass in our DFT code, 6 runs (105 atoms): 92 to 231 s each on 16 vCPUs (AMD EPYC, Intel Xeon).", "levels of the glass in our DFT code, once with HSE06 and twice with dielectric-dependent PBE0, 6 runs (105 atoms): 227 to 608 s each on 16 vCPUs (AMD EPYC, Intel Xeon).", "melt and quench of the insulator on the channel with PET-MAD, 10 runs (224 atoms): 897 to 1,647 s each on 16 vCPUs (AMD EPYC).", "r²SCAN relaxation of the stack in our DFT code, 10 runs (224 atoms): 97 to 243 s each on 16 vCPUs (AMD EPYC, Intel Xeon)."]}